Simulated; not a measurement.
{"film": "amorphous In–Ga–Zn oxide (In:Ga:Zn = 2:3:1)", "defect": "one added H", "method": "Plane-wave PAW DFT in VASP 6.6.1, with the potentials In_d, Ga_d_GW, Zn, O and H, at 450 eV, in a periodic amorphous cell of about 72 metal atoms, made self-consistent at the one k-point (¼, ¼, ¼). Each run begins with a rough one in PBEsol, which in a charged cell gives a BRMIX warning, as it starts from neutral atoms. Every run is a single point at a structure that r²SCAN relaxed in our DFT code, in a cell that a learned potential had quenched. A defect's structure is a minimum from a search about one site. It needn't be the lowest there, nor its charge the stable one. The cell has one defect for about 100 O, and a uniform background cancels any charge. Its O are matched to the perfect film's by the least movement, which also names any vacant site, and a distance from the defect is from the nearest of that site and its H. The O K edge is the absorption of X-rays by one O's 1s electron, in the dipole approximation, as the mean of three polarisations. The cell is made self-consistent, without spin, with a whole 1s electron or half of one taken from that O and from the cell, in the meta-GGA r²SCAN or LAK. With that density held, the empty levels are found at four special k-points. A line's energy is its level, plus the cost in total energy of the whole hole in the same functional, plus one constant for each method, which puts crystalline ZnO's highest peak at 537.6 eV, the median of seven published spectra, which span 1.1 eV. Lines are Gaussians, 1 eV wide at half height, and there are no vibrations or excitations of a second electron. Everything is for 528 to 548 eV. The edge is where the cross-section first reaches 0.25 Mb, the mean energy is weighted by it, and a peak is a maximum that stands out by 3% of the highest. An initial-state shift is the depth of r²SCAN's 1s level with no hole, less the mean in the perfect cell. For that, the levels of the half of the atoms that lie furthest from the defect are aligned with the perfect cell's. The O is the hydroxyl's, or at a vacancy the one within 4 Å whose level the vacancy changes most, up or down. It's compared with the O at the same site of the perfect film. A film's spectrum would be the mean over all its O. The initial-state shifts aren't corrected for the charged defect's periodic images or background. In, Ga and Zn count as bonded to O within 2.65, 2.35 and 2.5 Å, and to H within 2.45, 2.2 and 2.25, and H to O within 1.3.", "film's_making": "The film is modelled by 8 cubic, periodic and stoichiometric cells of 174 atoms, with no surface and no hydrogen of their own. A learned potential cooled each from a melt, at 10 K/ps from 1,900 to 700 K, at no pressure. r²SCAN relaxed the cells to zero pressure, though a cube keeps a shear stress of about 1 GPa, and aged them: it put a vacancy (neutral, and +2) or a proton at each O, or a hydride beside each metal atom, relaxed, undid that and relaxed again, and kept any form that was over 0.04 eV lower with no O–O or metal–metal bond. A wider search can still find lower ones. A sputtered or ALD film isn't made so, and its structure may differ.", "known_errors": "At three sites in r²SCAN with a whole hole, a 3×3×3 mesh in place of the four k-points changed the cross-section by 1% on average, and moved the edge and peaks by at most 0.1 eV, though a faint peak can come or go. No larger cell was tried, and no second code has repeated a spectrum.", "lab_check": "Six measured peaks of crystalline β-Ga₂O₃, In₂O₃ and Mg(OH)₂ were compared with our nearest ones. On the scale that we had fixed beforehand, from the highest peaks of ZnO and MgO, r²SCAN's with a whole hole were 1.0 eV off on average, or 30% of the peaks' spacing, which misses our bar of 15%. That matched different peaks of MgO, so after seeing the spectra we set the scale here on ZnO alone. On it the miss is 0.5 eV (15%) with a whole hole in either functional, which is no fresh test. Half a hole does as well on the oxides, but gives no separate first peak in the hydroxide. The heights weren't checked, and we found no measured spectrum of a film like these or of a defect.", "series": "O K edges: added H atoms in amorphous In–Ga–Zn oxide (In:Ga:Zn = 2:3:1)", "cell": {"name": "cell 2, site 93", "atoms_with_no_defect": "In24 Ga36 Zn12 O102", "side_Å": 12.98, "film's_density_g/cm³": 5.81}, "charge": "+1", "hydrogen_is": "a hydroxyl", "atoms_within_4_Å_of_the_defect_or_described_below,_by_their_numbers_in_this_cell,_xyz_in_Å": "H 174: 0.00 0.00 0.00; O 93: -0.94 0.25 0.13; O 99: 1.93 0.13 0.33; Ga 47: -1.32 -0.08 1.97; O 159: 0.08 -1.51 1.92; Ga 26: 1.57 -0.38 2.12; In 9: -1.55 2.08 -0.84; Zn 61: 2.05 1.90 -0.16; O 90: -1.41 0.61 -2.45; O 172: 1.56 -2.38 -0.52; O 94: -0.01 1.01 2.75; Ga 49: -1.98 -1.08 -1.89; Ga 54: 2.70 -0.96 -1.05; O 139: 0.58 2.72 -1.33; O 131: -1.29 -2.61 -1.18; O 103: 2.04 -0.06 -2.63; In 17: 0.48 1.40 -3.03; Ga 53: 1.16 -2.94 1.26; O 86: -2.91 0.99 1.89; Zn 60: 0.06 2.86 2.29; O 165: -1.31 3.32 0.92; O 111: -3.48 -1.08 -0.83; O 124: 1.92 2.86 1.50; Ga 35: 0.32 -3.48 -1.53; O 118: 2.63 -1.98 2.04", "O": "atom 93", "is": "a hydroxyl's O", "neighbours_(and_how_many_O_each_metal_has)": "Ga at 1.91 Å (5 O), In at 2.16 Å (6 O); H at 0.979 Å", "from_the_defect_Å": 0.98, "in_the_perfect_film": "Ga at 1.85 Å (5 O), Ga at 2.02 Å (5 O), In at 2.09 Å (6 O)", "moved_from_there_Å": 0.29, "initial-state_shift_in_r²SCAN_eV": 0.59, "of_which_the_change_from_the_perfect_film_eV": 1.32, "absorption_in_the_perfect_film": {"cross-section_in_Mb_at_every_0.5_eV_from_528_eV": {"r²SCAN, whole hole": "0.00 0.00 0.00 0.00 0.01 0.04 0.10 0.19 0.35 0.58 0.82 0.99 0.84 0.59 0.49 0.53 0.68 0.73 0.70 0.70 0.66 0.61 0.70 0.82 0.89 0.87 0.68 0.50 0.44 0.45 0.48 0.46 0.40 0.35 0.35 0.35 0.34 0.32 0.29 0.27 0.29", "r²SCAN, half a hole": "0.00 0.00 0.00 0.01 0.04 0.07 0.13 0.21 0.32 0.51 0.81 0.99 0.87 0.67 0.55 0.63 0.75 0.74 0.73 0.75 0.69 0.68 0.80 0.97 1.12 1.12 0.90 0.67 0.57 0.58 0.61 0.58 0.49 0.45 0.46 0.44 0.40 0.36 0.33 0.33 0.34", "LAK, whole hole": "0.00 0.00 0.00 0.00 0.02 0.05 0.10 0.19 0.36 0.60 0.84 0.96 0.78 0.55 0.47 0.51 0.67 0.71 0.68 0.68 0.65 0.61 0.68 0.77 0.84 0.83 0.67 0.51 0.44 0.43 0.46 0.45 0.39 0.34 0.34 0.35 0.33 0.31 0.29 0.27 0.29"}, "peaks_in_eV_(and_Mb)": {"r²SCAN, whole hole": "533.5 (0.99), 536.4 (0.73), 540.2 (0.90), 543.1 (0.48)", "r²SCAN, half a hole": "533.5 (0.99), 536.1 (0.76), 540.2 (1.15), 543.1 (0.61)", "LAK, whole hole": "533.4 (0.96), 536.3 (0.72), 540.2 (0.86), 543.1 (0.46)"}, "edge_eV": {"r²SCAN, whole hole": 531.72, "r²SCAN, half a hole": 531.71, "LAK, whole hole": 531.7}, "mean_energy_eV": {"r²SCAN, whole hole": 538.68, "r²SCAN, half a hole": 538.98, "LAK, whole hole": 538.66}}, "absorption_with_the_defect": {"cross-section_in_Mb_at_every_0.5_eV_from_528_eV": {"r²SCAN, whole hole": "0.00 0.00 0.00 0.00 0.00 0.00 0.00 0.00 0.01 0.04 0.08 0.16 0.32 0.56 0.82 1.13 1.24 1.09 0.93 0.91 1.01 1.05 1.03 0.93 0.77 0.68 0.68 0.69 0.62 0.54 0.45 0.40 0.44 0.50 0.47 0.39 0.33 0.32 0.34 0.34 0.32", "r²SCAN, half a hole": "0.00 0.00 0.00 0.00 0.00 0.00 0.00 0.01 0.03 0.05 0.10 0.17 0.28 0.44 0.67 0.79 0.71 0.66 0.71 0.87 0.99 1.05 1.15 1.18 1.11 1.10 1.10 1.00 0.87 0.73 0.58 0.53 0.58 0.64 0.60 0.51 0.43 0.44 0.43 0.40 0.38", "LAK, whole hole": "0.00 0.00 0.00 0.00 0.00 0.00 0.00 0.00 0.01 0.03 0.07 0.14 0.30 0.55 0.84 1.19 1.32 1.10 0.91 0.85 0.93 1.00 0.97 0.91 0.77 0.66 0.64 0.67 0.62 0.54 0.47 0.41 0.43 0.47 0.47 0.40 0.33 0.30 0.32 0.33 0.32"}, "peaks_in_eV_(and_Mb)": {"r²SCAN, whole hole": "535.9 (1.25), 538.4 (1.05), 544.6 (0.50)", "r²SCAN, half a hole": "535.4 (0.79), 539.3 (1.18), 544.5 (0.64)", "LAK, whole hole": "535.9 (1.33), 538.5 (1.00), 544.7 (0.48)"}, "edge_eV": {"r²SCAN, whole hole": 533.81, "r²SCAN, half a hole": 533.86, "LAK, whole hole": 533.88}, "mean_energy_eV": {"r²SCAN, whole hole": 539.54, "r²SCAN, half a hole": 540.29, "LAK, whole hole": 539.54}}, "change_from_the_perfect_film_eV": {"edge": {"r²SCAN, whole hole": 2.09, "r²SCAN, half a hole": 2.15, "LAK, whole hole": 2.19}, "mean energy": {"r²SCAN, whole hole": 0.86, "r²SCAN, half a hole": 1.31, "LAK, whole hole": 0.88}}, "run_times": ["r²SCAN ground state, with core levels and field gradients, in VASP, 2 runs (174 to 175 atoms): 697 to 701 s each on 16 vCPUs (AMD EPYC, Intel Xeon).", "r²SCAN single point with a core hole, and its absorption at that density, in VASP, 2 runs (174 to 175 atoms): 1,181 to 1,576 s each on 16 vCPUs (AMD EPYC).", "r²SCAN single point with half a core hole, and its absorption at that density, in VASP, 2 runs (174 to 175 atoms): 1,998 to 2,229 s each on 16 vCPUs (AMD EPYC, Intel Xeon).", "LAK single point with a core hole, and its absorption at that density, in VASP, 2 runs (174 to 175 atoms): 2,573 to 3,545 s each on 16 vCPUs (AMD EPYC).", "LAK ground state, with core levels and field gradients, in VASP, 2 runs (174 to 175 atoms): 694 to 854 s each on 16 vCPUs (Intel Xeon)."]}